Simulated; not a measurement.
{"formula": "CaCo2O2(PO4)2", "space_group": "Fddd", "property": "electric field gradients and quadrupole couplings", "method": {"name": "r²SCAN+U (U = 2.3 eV on Co)", "program": "dft", "known_error": "In our tests on 74 crystals, none a known magnet or with a U, 83 quadrupole couplings lay typically 10% from the measured ones, but small ones can be far off, and in four salts with nearly degenerate d orbitals Fe's Mössbauer splittings were mostly 1.6 to 3 times too large."}, "notes": ["The gradients are for atoms at rest. Vzz is the tensor's principal value of largest size. A coupling is the size of eQVzz/h, for the isotope's tabulated quadrupole moment Q (Stone, IAEA, INDC(NDS)-0833, 2021). A site's number counts its element's sites in the structure's order.", "The gradients are those of the magnetic state, whose order, uneven filling of the orbitals or slight distortion can give a site a gradient or an asymmetry that the structure's symmetry forbids. Where it makes a site's atoms differ, the largest is given. An NQR line leaves out the hyperfine field of that order, which would split it.", "The remaining notes are on the crystal's structure and ground state.", "r²SCAN+U can choose the wrong magnetic order, or give one to a crystal that really has none."], "caution": "Some of these results are doubtful; see the notes after them.", "structure": {"origin_choice": 2, "cell": {"a": 7.339, "b": 11.085, "c": 15.638}, "sites": [["Ca", "8a", 0.125, 0.125, 0.125], ["Co", "16d", 0.5, 0.5, 0.5], ["P", "16g", 0.125, 0.125, 0.3336], ["O", "16g", 0.125, 0.125, 0.5401], ["O", "32h", 0.0443, 0.3733, 0.2231], ["O", "32h", 0.1205, 0.0119, 0.858]], "relaxed_in": "r²SCAN+U (U = 2.3 eV on Co)", "starting_structure": "a calculated one from the Alexandria database"}, "values": {"sites": {"Ca": {"Vzz_1e21_V_per_m2": -3.83, "asymmetry": 0.67, "isotope": "43Ca", "quadrupole_coupling_size_MHz": 3.78, "highest_NQR_line_MHz": 0.771}, "Co": {"Vzz_1e21_V_per_m2": -12.9, "asymmetry": 0.85, "Vzz_axis": "at 79° to its shortest bond (to O)", "isotope": "59Co", "quadrupole_coupling_size_MHz": 131, "highest_NQR_line_MHz": 25.9}, "P": {"Vzz_1e21_V_per_m2": 1.77, "asymmetry": 0.52}, "O1": {"Vzz_1e21_V_per_m2": -5.94, "asymmetry": 0.73, "isotope": "17O", "quadrupole_coupling_size_MHz": 3.68, "highest_NQR_line_MHz": 1.02}, "O2": {"Vzz_1e21_V_per_m2": 8.68, "asymmetry": 0.38, "isotope": "17O", "quadrupole_coupling_size_MHz": 5.37, "highest_NQR_line_MHz": 1.57}, "O3": {"Vzz_1e21_V_per_m2": 9.33, "asymmetry": 0.78, "isotope": "17O", "quadrupole_coupling_size_MHz": 5.77, "highest_NQR_line_MHz": 1.58}}}, "ground_state": {"method": "r²SCAN+U", "program": "dft", "energy_above_hull_meV_per_atom": 141, "magnetic_order": "ferromagnetic", "kind_of_order_is_decided_in_this_method": false}, "notes_on_the_results": {"notes": ["By Löwdin's projections, Co's d orbitals hold 7.00 electrons, and dxy + dx²−y² − (dxz + dyz)/2 − dz² is −0.63, with z along the axis of Vzz. These counts move charge from anions to cations, so they compare only between sites with like neighbours, and to about 0.03 electron. A positive imbalance makes Vzz more positive, but uneven p orbitals, which aren't counted, often outweigh it.", "At Ca, P, O1, O2 and O3, a coarser mesh of k-points may change the gradient by up to a quarter, or by 0.04 × 10²¹ V/m² where it is small.", "Where the asymmetry is near 1, Vzz's sign and axis say little.", "The remaining notes are on the crystal's structure and ground state.", "The magnetic order is undecided, since the lowest states are too close to rank with confidence.", "The electrons with a U may settle in several states, and this is the lowest that a search found in this cell.", "The crystal comes out as a metal with its U, which suits insulators: a U favours moments, and an order of charges or orbitals that would open a gap can be missed."]}, "run_times": {"this_property": ["r²SCAN+U single point with electric field gradients, 2 runs (30 atoms, spin-polarised): 1.7 min (189 k-points) and 2.5 min (384 k-points) on 16 vCPUs (Intel Xeon).", "r²SCAN+U single point (30 atoms, 320 k-points, spin-polarised): 91 s on 16 vCPUs (AMD EPYC).", "Together these used 90 vCPU-minutes."]}}